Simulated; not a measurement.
{"formula": "Sc6Al2CO", "space_group": "Fm-3m", "property": "optical response and colour of a metal", "method": {"name": "r²SCAN", "program": "dft", "known_error": "In our tests on 21 metals, its reflectance near 633 nm missed the measured one by 4 percentage points in the median, but by 19 to 28 in copper, TiN and AuAl₂, and in an earlier test by 38 in VN."}, "notes": ["The spectrum is that of independent particles, without local fields or spin–orbit coupling. The free electrons' damping isn't calculated, but taken as 0.1 eV. The transitions between bands are smeared by 0.1 eV, and their lifetimes, which would smooth peaks and dips, are left out.", "A reflectance is a flat surface's at normal incidence, and the colour is that of its mirror reflection in daylight. They and ε are means over polarisations. The film is free-standing and has that mean ε, and the sunlight is AM1.5G. The sphere is far smaller than the wavelength, and a value for a range is a mean over photon energy.", "The lowest plasmon is taken as the first energy at which ε₁ rises through zero with an ε₂ under 2, or under 5 if that zero is sharp. The strongest peak of energy loss can lie far higher."], "structure": {"cell": {"a": 8.868}, "sites": [["Sc", "24e", 0.2491, 0, 0], ["Al", "8c", 0.25, 0.25, 0.25], ["C", "4a", 0, 0, 0], ["O", "4b", 0.5, 0.5, 0.5]], "relaxed_in": "r²SCAN", "starting_structure": "a calculated one from the Alexandria database"}, "values": {"unscreened_plasma_energy_of_free_electrons_eV": 3.02, "lowest_plasmon_eV": 0.64, "interband_onset_eV": 0.85, "width_of_clear_window_above_plasmon_eV": 0.21, "reflectance_percent": {"450 nm": 54, "550 nm": 55, "633 nm": 51, "650 nm": 50}, "permittivity_at_633_nm": {"ε1": 15, "ε2": 23}, "interband_ε2": {"0.5 eV": 0.18, "0.75 eV": 0.71, "1 eV": 5.7, "1.25 eV": 16, "1.5 eV": 17, "2 eV": 24, "3 eV": 14, "5 eV": 5.3}, "colour_CIELAB": {"L*": 78, "a*": -2, "b*": 1, "C*": 2}, "sunlight_absorbed_by_an_opaque_piece_percent": 52, "daylight_through_a_10_nm_film_percent": 18, "absorption_of_a_small_sphere_in_water_um2_per_um3": {"400 to 700 nm": 13, "700 to 1350 nm": 3.3}, "mean_interband_ε2_from_800_to_2500_nm": 8.3}, "ground_state": {"method": "r²SCAN", "program": "dft", "energy_above_hull_meV_per_atom": 0, "magnetic_order": "none"}, "notes_on_the_results": {"notes": ["With the transitions between bands, the lowest plasmon lies at 0.64 eV, where the mean ε₁ rises through zero and ε₂, with the free electrons' part, is 3.9. With such a loss a zero counts only if its width is under a fifth of its energy, and this one's width is 0.10 eV, which depends on the assumed damping.", "Up to 8 eV, the mean ε₂ of the transitions between bands has local peaks of 25 at 2.2 eV and 8.1 at 5.9 eV. It first reaches 1 at 0.85 eV. It stays under 1 from the plasmon up to 0.85 eV, which is a clear window of 0.21 eV.", "Between 0.5 and 5 eV, a small sphere of it in water absorbs with its most prominent peak at 0.60 eV, where its cross-section for each volume is 14 μm² per μm³ and ε is −3.3 + 4.5i. By 5 eV that cross-section has risen further, to 74. The sphere's plasmon needs ε₁ near −3.5 and a small ε₂."]}, "run_times": {"this_property": ["r²SCAN single point with independent-particle optics (10 atoms, 7×7×7 k-mesh, 82 empty bands): 3.7 min on 4 vCPUs (AMD EPYC)."]}}